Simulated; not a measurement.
{"formula": "YPt4Ge12", "space_group": "Im-3", "property": "electric field gradients and quadrupole couplings", "method": {"name": "r²SCAN", "program": "dft", "known_error": "These runs use's own PAW data, which differ from the ground state's."}, "notes": ["The gradients are for atoms at rest. Vzz is the tensor's principal value of largest size. A coupling is the size of eQVzz/h, for the isotope's tabulated quadrupole moment Q (Stone, IAEA, INDC(NDS)-0833, 2021).", "Spin–orbit coupling is left out, which can move the gradients at and beside Pt. In our tests it moved some heavy elements' by next to nothing, and Bi's in Bi₂Se₃ by over half.", "We haven't compared a gradient at Pt with measurement, so the known error doesn't cover it."], "caution": "Some of these results are doubtful; see the notes after them.", "structure": {"cell": {"a": 8.632}, "sites": [["Y", "2a", 0, 0, 0], ["Pt", "8c", 0.25, 0.25, 0.25], ["Ge", "24g", 0, 0.1497, 0.3536]], "relaxed_in": "r²SCAN", "starting_structure": "a calculated one from the Alexandria database"}, "values": {"sites": {"Y": {"Vzz_1e21_V_per_m2": 0.0}, "Pt": {"Vzz_1e21_V_per_m2": 9.4, "asymmetry": 0.0, "Vzz_axis": "along ⟨111⟩"}, "Ge": {"Vzz_1e21_V_per_m2": 4.48, "asymmetry": 0.44, "isotope": "73Ge", "quadrupole_coupling_size_MHz": 21.2, "highest_NQR_line_MHz": 3.48}}}, "ground_state": {"method": "r²SCAN", "program": "dft", "energy_above_hull_meV_per_atom": 57, "magnetic_order": "none"}, "notes_on_the_results": {"notes": ["Among the atoms of Pt, Vzz lies along 4 different directions.", "By Löwdin's projections in the DFT code, Pt's d orbitals hold 8.91 electrons, and dxy + dx²−y² − (dxz + dyz)/2 − dz² is −0.06, with z along the axis of Vzz. These counts move charge from anions to cations, so they compare only between sites with like neighbours, and to about 0.03 electron. A positive imbalance makes Vzz more positive, but uneven p orbitals, which aren't counted, often outweigh it.", "The gradient at Pt is what is left of large parts that cancel.", "At Ge, a coarser mesh of k-points may change the gradient by up to a quarter, or by 0.04 × 10²¹ V/m² where it is small."]}, "run_times": {"this_property": ["r²SCAN single point with electric field gradients (17 atoms, 9×9×9 k-mesh): 79 s on 4 vCPUs (Intel Xeon).", "r²SCAN single point with electric field gradients on a coarser k-mesh as a check (17 atoms, 256 k-points): 22 s on 4 vCPUs (Intel Xeon).", "r²SCAN single point (17 atoms, 256 k-points): 56 s on 4 vCPUs (Intel Xeon).", "Together these used 10 vCPU-minutes."]}}